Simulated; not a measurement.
{"formula": "La2Fe3Ge5", "space_group": "C2/m", "property": "orbital make-up of the electronic states", "method": {"name": "r²SCAN, with Löwdin's projections of the states", "program": "our DFT code", "known_error": "In our tests on 61 crystals, our DFT code and VASP agreed within 0.05 eV on a centre and 1 point on a share nine times in ten, but another choice of orbitals often changes a share by 10 to 60% of itself, and typically moves a centre by 0.1 eV, or by 0.3 for an early metal's d and 0.7 for a metal's p."}, "notes": ["Our DFT code projects the states on free atoms' orbitals, made orthogonal by Löwdin's method, and our own script averages over energy, so counts and shares are approximate.", "A shell's centre is the mean energy of the middle 80% of its filled states, over all its element's atoms, and its marks are the means around their 10% and 90% points. Its count includes its share of the bonds, so a formally empty shell has one too.", "Energies are from the Fermi level, and states are counted down to −12 eV, or −17 for La 5d, Ge 4s and Ge 4p. A shell may have gaps between its marks, so its centre is a mean and needn't be a level. Weight in a distant band can pull a mark far out, and the centre too.", "Densities of states are of both spins, and are converged to about 5%, except beside narrow peaks and in dips. Those at the Fermi level are averaged over about 0.1 eV, so beside a steep edge they take in its tail.", "The rest of the states lies in shells that aren't named, such as most elements' outer s, or in no orbital, as between the atoms. Most metals' empty p shells aren't projected on, so their neighbours' counts and shares take in part of that weight.", "The d shell of La is wide enough to take in part of the neighbours' states, so its weight in the filled states and at the Fermi level can be too high.", "The f shell of La is empty in the free atom, so its count is mixed in from other states, and its weight in the filled states and at the Fermi level depends much on the projection.", "The remaining notes are on the crystal's structure and ground state.", "r²SCAN puts the magnetic metals Cr, Fe and Co too low in energy beside many of their compounds, so one that has been made can seem unstable, most of all where that element is among its competing phases.", "r²SCAN can give a metal moments that are too large, or that the real one lacks, and can choose the wrong order."], "structure": {"cell": {"a": 15.869, "b": 5.896, "c": 9.938, "beta": 128.11}, "sites": [["La", "4i", 0.1327, 0, 0.3969], ["La", "4i", 0.367, 0, 0.1314], ["Fe", "4g", 0, 0.2734, 0], ["Fe", "4i", 0.138, 0, 0.7339], ["Fe", "4i", 0.3617, 0, 0.454], ["Ge", "4h", 0, 0.2468, 0.5], ["Ge", "4i", 0.097, 0, 0.9373], ["Ge", "4i", 0.3978, 0, 0.7298], ["Ge", "8j", 0.2243, 0.2501, 0.2241]], "relaxed_in": "r²SCAN", "starting_structure": "a guess, made by putting other elements into another crystal's structure, and relaxing or resizing it with learned potentials"}, "values": {"filled_shells": {"La 5d": {"electrons_per_atom": 2.4, "centre_eV": -2.87, "lower_mark_eV": -8.7, "upper_mark_eV": -0.4}, "La 4f": {"electrons_per_atom": 0.2, "centre_eV": -1.75, "lower_mark_eV": -5.5, "upper_mark_eV": -0.2}, "Fe 3d": {"electrons_per_atom": 6.8, "centre_eV": -2.42, "lower_mark_eV": -4.0, "upper_mark_eV": -0.5}, "Ge 4s": {"electrons_per_atom": 1.4, "centre_eV": -8.82, "lower_mark_eV": -11.1, "upper_mark_eV": -4.7}, "Ge 4p": {"electrons_per_atom": 2.9, "centre_eV": -3.29, "lower_mark_eV": -7.5, "upper_mark_eV": -1.1}}, "states_at_the_fermi_level_per_eV_per_atom": 0.48, "mean_states_per_eV_per_atom_in_ranges_from_the_fermi_level": {"−1.5 to 0 eV": 0.69, "−0.3 to 0 eV": 0.61, "0 to 0.3 eV": 0.44, "0 to 1.5 eV": 0.59}, "shares_at_the_fermi_level_percent": {"Fe 3d": 51, "Ge 4p": 19, "La 5d": 16, "Ge 4s": 4, "La 4f": 4, "the rest": 6}, "states_at_the_fermi_level_per_eV_per_atom_of_its_element": {"La 5d": 0.38, "La 4f": 0.085, "Fe 3d": 0.81, "Ge 4s": 0.039, "Ge 4p": 0.18}}, "ground_state": {"method": "r²SCAN", "program": "our DFT code", "energy_above_hull_meV_per_atom": 79, "magnetic_order": "antiferromagnetic"}, "notes_on_the_results": {"notes": ["Within 1.5 eV of the Fermi level the density of states, per eV and atom and averaged over about 0.1 eV, is highest (0.84) at −1.00 eV. Within 1.5 eV of the Fermi level it is lowest (0.42) at +0.30 eV.", "The remaining notes are on the crystal's structure and ground state.", "The crystal's relaxation began in space group Ibam with 20 atoms in the primitive cell, and didn't keep that symmetry."]}, "run_times": {"this_property": ["Our DFT code, r²SCAN single point with density of states (40 atoms, 147 k-points, 720-point k-mesh for the density of states, spin-polarised): 23 min on 16 vCPUs (AMD EPYC)."]}}